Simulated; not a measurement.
{"material": "amorphous SiO₂/largely crystalline HfO₂ with an oxide layer of 50% Al and 50% Tm", "family": "dipole layers between amorphous silica and largely crystalline hafnia", "design": {"dopant": "Tm", "codopant": "Al", "share": 50}, "added_cations_1e14_per_cm2": {"Al": 3.63, "Tm": 3.63}, "method": "Learned potentials made this structure. NEP89 quenched the two films, and PET-MAD relaxed them, and then, with every mass set to 25 u, melted the middle of the stack at 5000 K, held it at 3200 K for 4.5 ps, cooled it to 1400 K in 9 ps and then to 100 K, and relaxed it. r²SCAN in our DFT code at 500 eV (PAW, Γ point, dipole correction) then relaxed it for up to 12 steps, towards 0.12 eV/Å. Atoms tagged 0 stayed where the potentials put them, and those tagged 2 moved as one body. The undoped stacks' and crystalline oxides' values were calculated beforehand in our DFT code, with the same PAW files. A threshold shift is the vacuum step of a blank, which is the same stack with a layer of HfO₂, less this stack's. The learned potential is poor for open 4f shells, so it melted Lu in place of Tm, and only the DFT relaxation tells the two apart. There Tm is trivalent, with its 4f electrons held in the core, so their levels are left out of the gap.", "check_against_measurements": "This method missed its check: for six elements, differences between mean shifts were 0.32 V off, where 0.25 was allowed and predicting no change gives 0.44. That supports a large change's direction, and not its size. The other quantities are unchecked. Measured with Al alone, in other stacks: +40 mV for each 10¹⁴/cm² (Suarez-Segovia et al., IEEE Electron Device Letters), and +0.12 V for 0.56 nm of its oxide (Zheng et al., IEEE Transactions on Electron Devices, 2022). No measured shift was compared for Tm.", "limits": "There is no silicon channel, gate metal or fixed charge, and the layer was put at the interface by hand. The potentials have no explicit long-range electrostatics. PET-MAD's energies favour large dipoles more than r²SCAN's do, so it probably exaggerates differences between layers. The slab's free faces can set its gap. The melt's height is fixed by an assumed volume for each oxide, which the added thickness mostly repeats.", "note": "This is one small glass. Its step scatters from glass to glass by 0.6 to 1.2 V, depending on the layer, so only the mean of many is a prediction. A state's shares are as our DFT code divides it among the atoms, and another division would give other shares.", "caution": "Some of these results are doubtful; see the notes after them.", "zero_of_the_shifts": "The blank only adds HfO₂ to HfO₂, which should shift nothing, yet its vacuum step lies 0.26 ± 0.05 V from that of the stack with no layer, for an unknown cause. So the zero of these shifts is unsure by about that much, and those from the blank were mostly more negative than the measured ones. This layer's mean shift is negative from the blank and positive from the stack with no layer, so the calculation doesn't show which way it moves a threshold.", "threshold_shift_of_all_cells_V": {"mean": -0.088, "standard_error": 0.086, "cells": 127, "mean_from_the_stack_with_no_layer": 0.173}, "r2SCAN": {"vacuum_step_hafnia_less_silica_eV": -2.261, "slab_gap_eV": 3.829, "highest_filled_state_shares": {"O": 0.95, "Si": 0.03, "Hf": 0.0, "Al": 0.0, "Tm": 0.01}, "lowest_empty_state_shares": {"O": 0.39, "Si": 0.0, "Hf": 0.61, "Al": 0.0, "Tm": 0.0}, "threshold_shift_V": 0.584, "largest_force_left_eV_per_angstrom": 0.077, "dopants": {"Al": {"effective_coordination_number": 3.92, "oxygen_bond_angstrom": 1.784, "share_of_its_oxygens_on_Si": 0.27, "share_of_its_oxygens_on_Hf": 0.87}, "Tm": {"effective_coordination_number": 5.13, "oxygen_bond_angstrom": 2.232, "share_of_its_oxygens_on_Si": 0.58, "share_of_its_oxygens_on_Hf": 0.53}}, "Si_O_Si_bridges": 39, "oxygens_on_one_Si": 18, "O_O_bonds": 0}, "structure_from_the_learned_potentials": {"cell_angstrom": [10.5, 10.5, 29.0], "elements": "O O O O Si O O Si Si Si O O Si O O O O Si Si O O O O O Si Si O Si O O O O O Si Si Si O Si Si Si Si O O O O O O Si O O O O O O O O O O Si Si Si O O Si O O Si O O O Si O O O Hf O O Hf O O O Hf O O Hf O Hf Hf O O O O Hf Hf Hf O O O Hf Hf O O O O O O O Hf Hf Hf Hf O O Hf Hf O O O O Hf O O Hf Hf O Hf O Hf O O O Hf O O O O O O Hf O O O O O O O Al Tm O Tm O O O O Tm Al O Tm O Al O O Al O", "tags": "01001011111001110110111010011010100000000111001001101010000100000110111021211212122221222112111221122222221111111222111112112112121212122222121111111111111111111111", "positions_angstrom": [[6.782, 2.084, 7.558], [8.556, 8.568, 11.084], [2.41, 1.189, 8.356], [6.141, 0.869, 5.319], [1.372, 6.296, 12.099], [6.708, 7.78, 6.587], [4.782, 8.415, 11.4], [8.966, 2.46, 11.193], [9.997, 5.106, 9.853], [6.203, 9.386, 14.709], [2.225, 2.596, 12.222], [4.824, 8.987, 5.44], [7.979, 6.825, 7.005], [3.838, 7.001, 17.778], [4.721, 6.005, 10.002], [0.751, 5.434, 10.865], [10.348, 5.186, 8.24], [2.435, 0.46, 9.771], [8.215, 7.565, 9.895], [9.706, 1.882, 7.961], [1.106, 1.042, 10.481], [1.193, 5.716, 13.614], [8.853, 6.136, 10.392], [5.014, 4.557, 7.756], [0.986, 1.536, 12.02], [10.426, 5.354, 6.625], [1.465, 5.712, 6.173], [8.541, 5.215, 15.182], [2.207, 9.392, 9.389], [2.702, 5.34, 8.451], [9.386, 3.659, 10.189], [10.083, 3.88, 6.068], [7.578, 2.603, 11.994], [9.359, 0.531, 8.795], [7.016, 2.098, 5.946], [4.957, 0.007, 6.047], [5.346, 5.989, 5.497], [6.513, 0.741, 8.415], [1.21, 9.049, 8.079], [5.143, 7.518, 6.107], [9.977, 2.309, 6.414], [6.617, 7.519, 9.761], [10.435, 8.748, 14.243], [0.362, 4.623, 18.67], [9.336, 6.486, 6.13], [7.905, 10.429, 8.434], [3.629, 1.042, 10.757], [2.366, 6.455, 7.324], [0.948, 1.643, 6.08], [7.449, 8.483, 14.269], [6.093, 1.045, 9.896], [7.331, 5.355, 7.194], [0.614, 7.825, 12.086], [8.602, 1.874, 5.606], [3.738, 3.612, 10.03], [1.222, 7.476, 7.869], [6.362, 3.542, 5.545], [3.753, 7.246, 6.97], [2.174, 0.802, 6.76], [5.521, 7.117, 10.816], [5.979, 4.816, 6.475], [10.334, 9.829, 8.354], [5.356, 10.391, 7.644], [4.13, 4.898, 9.072], [1.809, 9.721, 6.731], [2.929, 6.554, 11.913], [3.577, 2.634, 11.304], [3.577, 0.885, 5.939], [9.06, 1.075, 10.316], [4.83, 2.898, 12.323], [1.1, 9.056, 13.117], [8.545, 7.534, 8.325], [7.636, 5.532, 21.855], [0.827, 1.622, 18.0], [2.384, 6.652, 22.152], [2.377, 6.818, 19.994], [0.948, 0.135, 12.831], [9.386, 1.4, 22.153], [2.205, 7.423, 15.686], [7.634, 8.059, 21.663], [0.603, 7.035, 17.877], [4.134, 4.068, 23.252], [4.126, 2.811, 21.668], [5.885, 8.024, 23.614], [2.384, 1.403, 22.153], [5.715, 6.763, 20.076], [5.887, 6.65, 22.146], [4.134, 9.317, 23.249], [2.387, 5.218, 23.681], [0.995, 9.761, 17.127], [9.878, 9.668, 19.55], [0.632, 8.058, 21.665], [0.674, 8.217, 19.632], [4.132, 7.615, 13.106], [4.212, 2.834, 19.583], [5.888, 5.216, 23.675], [0.633, 2.809, 21.67], [6.36, 10.229, 16.088], [5.807, 0.394, 17.805], [5.886, 1.401, 22.151], [9.386, 2.773, 23.623], [2.382, 8.025, 23.621], [5.885, 10.465, 23.678], [2.386, 10.467, 23.679], [4.134, 0.286, 21.859], [7.634, 2.808, 21.667], [5.695, 4.112, 19.409], [9.604, 0.361, 17.718], [7.51, 2.547, 19.442], [0.786, 2.892, 19.538], [4.17, 8.07, 19.497], [9.488, 6.96, 19.924], [9.443, 2.003, 19.874], [0.635, 9.314, 23.25], [7.636, 9.313, 23.248], [9.386, 10.463, 23.68], [8.552, 5.625, 13.641], [5.731, 9.281, 19.086], [8.151, 4.47, 19.137], [0.106, 8.192, 16.167], [9.24, 6.537, 15.969], [7.636, 0.284, 21.861], [2.2, 5.611, 18.088], [9.305, 5.785, 18.037], [9.384, 8.022, 23.618], [2.435, 0.324, 18.198], [2.688, 4.059, 19.247], [7.637, 4.067, 23.248], [5.822, 1.533, 20.037], [9.384, 5.216, 23.677], [2.413, 1.591, 20.027], [0.636, 4.065, 23.254], [4.077, 1.583, 17.979], [5.884, 2.776, 23.619], [3.844, 9.651, 17.252], [0.636, 0.282, 21.86], [0.637, 5.531, 21.861], [2.384, 2.775, 23.625], [9.387, 6.65, 22.148], [4.126, 8.061, 21.665], [7.728, 0.388, 18.647], [4.134, 5.534, 21.86], [9.085, 4.246, 16.448], [7.14, 4.16, 15.114], [5.752, 10.319, 13.489], [4.104, 5.711, 14.184], [6.669, 5.547, 19.22], [6.082, 1.115, 11.894], [10.144, 2.343, 12.326], [7.868, 8.631, 19.32], [9.058, 8.973, 17.151], [6.749, 2.44, 17.519], [2.282, 4.812, 16.337], [5.959, 6.39, 12.249], [8.807, 7.669, 12.98], [2.429, 5.742, 14.884], [2.464, 9.363, 19.566], [5.812, 4.604, 13.358], [8.937, 1.486, 16.267], [3.705, 8.142, 16.348], [7.482, 6.718, 18.172], [2.636, 8.851, 13.465], [7.907, 2.874, 16.263], [4.912, 8.297, 15.028]]}, "structure_after_r2SCAN": {"cell_angstrom": [10.5, 10.5, 29.0], "elements": "O O O O Si O O Si Si Si O O Si O O O O Si Si O O O O O Si Si O Si O O O O O Si Si Si O Si Si Si Si O O O O O O Si O O O O O O O O O O Si Si Si O O Si O O Si O O O Si O O O Hf O O Hf O O O Hf O O Hf O Hf Hf O O O O Hf Hf Hf O O O Hf Hf O O O O O O O Hf Hf Hf Hf O O Hf Hf O O O O Hf O O Hf Hf O Hf O Hf O O O Hf O O O O O O Hf O O O O O O O Al Tm O Tm O O O O Tm Al O Tm O Al O O Al O", "tags": "01001011111001110110111010011010100000000111001001101010000100000110111021211212122221222112111221122222221111111222111112112112121212122222121111111111111111111111", "positions_angstrom": [[6.782, 2.084, 7.558], [8.812, 8.589, 11.059], [2.41, 1.189, 8.356], [6.141, 0.869, 5.319], [1.489, 6.144, 12.006], [6.708, 7.78, 6.587], [4.799, 8.321, 11.448], [8.991, 2.428, 11.221], [9.99, 5.077, 9.837], [6.42, 9.063, 14.612], [2.266, 2.534, 12.207], [4.824, 8.987, 5.44], [7.979, 6.825, 7.005], [4.102, 6.48, 17.604], [4.832, 6.103, 9.792], [0.776, 5.33, 10.806], [10.348, 5.186, 8.24], [2.435, 0.438, 9.754], [8.31, 7.626, 9.896], [9.706, 1.882, 7.961], [1.103, 1.009, 10.471], [1.286, 5.536, 13.512], [8.884, 6.154, 10.418], [5.014, 4.557, 7.756], [1.037, 1.451, 12.025], [10.426, 5.354, 6.625], [1.465, 5.712, 6.173], [8.682, 4.824, 15.029], [2.214, 9.373, 9.382], [2.702, 5.34, 8.451], [9.353, 3.652, 10.232], [10.083, 3.88, 6.068], [7.591, 2.598, 12.033], [9.359, 0.531, 8.795], [7.016, 2.098, 5.946], [4.957, 0.007, 6.047], [5.346, 5.989, 5.497], [6.513, 0.741, 8.415], [1.21, 9.049, 8.079], [5.143, 7.518, 6.107], [9.977, 2.309, 6.414], [6.716, 7.735, 9.86], [10.593, 8.542, 14.16], [0.568, 4.17, 18.496], [9.336, 6.486, 6.13], [7.905, 10.429, 8.434], [3.643, 1.0, 10.717], [2.366, 6.455, 7.324], [0.948, 1.643, 6.08], [7.64, 8.174, 14.102], [6.098, 1.074, 9.889], [7.331, 5.355, 7.194], [0.788, 7.69, 11.994], [8.602, 1.874, 5.606], [3.802, 3.656, 10.104], [1.222, 7.476, 7.869], [6.362, 3.542, 5.545], [3.753, 7.246, 6.97], [2.174, 0.802, 6.76], [5.595, 7.106, 10.76], [5.979, 4.816, 6.475], [10.334, 9.829, 8.354], [5.356, 10.391, 7.644], [4.13, 4.898, 9.072], [1.809, 9.721, 6.731], [3.045, 6.314, 11.796], [3.636, 2.573, 11.302], [3.577, 0.885, 5.939], [9.042, 1.063, 10.328], [4.908, 2.72, 12.305], [1.253, 8.922, 13.045], [8.545, 7.534, 8.325], [7.868, 5.072, 21.66], [1.072, 1.166, 17.826], [2.616, 6.191, 21.957], [2.597, 6.362, 19.796], [1.09, 0.016, 12.795], [9.618, 0.94, 21.958], [2.453, 7.045, 15.538], [7.866, 7.598, 21.468], [0.828, 6.581, 17.693], [4.366, 3.607, 23.057], [4.358, 2.351, 21.474], [6.117, 7.564, 23.42], [2.616, 0.942, 21.958], [5.945, 6.311, 19.878], [6.118, 6.19, 21.952], [4.366, 8.856, 23.054], [2.619, 4.757, 23.486], [1.242, 9.273, 17.036], [10.107, 9.229, 19.424], [0.863, 7.598, 21.47], [0.903, 7.778, 19.437], [4.211, 7.34, 13.061], [4.44, 2.391, 19.393], [6.12, 4.756, 23.48], [0.864, 2.348, 21.475], [6.632, 9.772, 16.052], [6.039, -0.052, 17.735], [6.118, 0.94, 21.956], [9.617, 2.312, 23.428], [2.614, 7.564, 23.426], [6.116, 10.004, 23.483], [2.618, 10.006, 23.484], [4.366, -0.175, 21.664], [7.866, 2.348, 21.472], [5.907, 3.674, 19.224], [9.832, -0.077, 17.578], [7.75, 2.111, 19.263], [1.021, 2.444, 19.342], [4.396, 7.639, 19.289], [9.716, 6.51, 19.735], [9.683, 1.565, 19.673], [0.866, 8.853, 23.055], [7.867, 8.852, 23.053], [9.618, 10.003, 23.485], [8.485, 5.304, 13.505], [5.988, 8.852, 19.042], [8.36, 4.034, 18.94], [0.339, 7.769, 15.99], [9.467, 6.124, 15.754], [7.867, -0.177, 21.666], [2.409, 5.161, 17.898], [9.533, 5.355, 17.852], [9.616, 7.561, 23.423], [2.664, -0.14, 18.075], [2.903, 3.58, 19.016], [7.868, 3.606, 23.053], [6.048, 1.092, 19.846], [9.616, 4.755, 23.482], [2.647, 1.135, 19.849], [0.867, 3.604, 23.059], [4.293, 1.112, 17.81], [6.116, 2.315, 23.424], [4.11, 9.084, 17.275], [0.867, -0.179, 21.665], [0.869, 5.07, 21.666], [2.616, 2.315, 23.43], [9.619, 6.189, 21.953], [4.358, 7.6, 21.47], [7.976, -0.047, 18.52], [4.366, 5.074, 21.665], [9.286, 3.838, 16.262], [7.312, 3.751, 15.013], [5.968, 10.146, 13.528], [4.275, 5.408, 14.034], [6.875, 5.103, 18.996], [6.15, 0.947, 11.892], [10.171, 2.232, 12.349], [8.102, 8.183, 19.164], [9.307, 8.522, 17.024], [6.949, 1.996, 17.368], [2.414, 4.412, 16.13], [6.046, 6.24, 12.098], [9.011, 7.388, 12.813], [2.612, 5.373, 14.703], [2.679, 8.916, 19.466], [6.184, 4.361, 13.136], [9.161, 1.086, 16.163], [3.973, 7.663, 16.231], [7.702, 6.274, 17.967], [2.766, 8.666, 13.438], [8.098, 2.452, 16.115], [5.126, 7.977, 14.911]]}, "notes_on_the_results": {"known_limit": "Where our DFT code holds a lanthanide's 4f shell in the core, it uses pslibrary's PAW files with an added f projector. That projector was set by agreement with VASP, so a repeat in VASP isn't wholly independent. "}, "run_times": ["melt and quench of 2 cells with the learned potential PET-MAD, 64 runs (164 atoms): 3,037 to 5,929 s each on 4 vCPUs (AMD EPYC, Intel Xeon).", "r²SCAN relaxation in our DFT code, 127 runs (164 atoms): 94 to 840 s each on 16 vCPUs (AMD EPYC, Intel Xeon).", "HSE06 single point in our DFT code, 4 runs (164 atoms): 530 to 1,198 s each on 16 vCPUs (AMD EPYC, Intel Xeon)."]}